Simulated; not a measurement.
{"material": "amorphous SiO₂/largely crystalline HfO₂ with an oxide layer of 50% Mg and 50% Ti", "family": "dipole layers between amorphous silica and largely crystalline hafnia", "design": {"dopant": "Mg", "codopant": "Ti", "share": 50}, "added_cations_1e14_per_cm2": {"Mg": 3.63, "Ti": 3.63}, "method": "Learned potentials made this structure. NEP89 quenched the two films, and PET-MAD relaxed them, and then, with every mass set to 25 u, melted the middle of the stack at 5000 K, held it at 3200 K for 4.5 ps, cooled it to 1400 K in 9 ps and then to 100 K, and relaxed it. r²SCAN at 500 eV (PAW, Γ point, dipole correction) then relaxed it for up to 12 steps, towards 0.12 eV/Å. Atoms tagged 0 stayed where the potentials put them, and those tagged 2 moved as one body. The undoped stacks' and crystalline oxides' values were calculated beforehand in the DFT code, with the same PAW files. A threshold shift is the vacuum step of a blank, which is the same stack with a layer of HfO₂, less this stack's.", "check_against_measurements": "This method missed its check: for six elements, differences between mean shifts were 0.32 V off, where 0.25 was allowed and predicting no change gives 0.44. That supports a large change's direction, and not its size. The other quantities are unchecked. Measured with Ti alone, in other stacks: about +0.25 V for 1 nm of its oxide (Maeng et al., Applied Physics Letters 96, 082905, 2010).", "limits": "There is no silicon channel, gate metal or fixed charge, and the layer was put at the interface by hand. The potentials have no explicit long-range electrostatics. PET-MAD's energies favour large dipoles more than r²SCAN's do, so it probably exaggerates differences between layers. The slab's free faces can set its gap. The melt's height is fixed by an assumed volume for each oxide, which the added thickness mostly repeats.", "note": "This is one small glass. Its step scatters from glass to glass by 0.6 to 1.2 V, depending on the layer, so only the mean of many is a prediction. A state's shares are as the DFT code divides it among the atoms, and another division would give other shares.", "zero_of_the_shifts": "The blank only adds HfO₂ to HfO₂, which should shift nothing, yet its vacuum step lies 0.26 ± 0.05 V from that of the stack with no layer, for an unknown cause. So the zero of these shifts is unsure by about that much, and those from the blank were mostly more negative than the measured ones. This layer's mean shift is negative from the blank and positive from the stack with no layer, so the calculation doesn't show which way it moves a threshold.", "threshold_shift_of_all_cells_V": {"mean": -0.203, "standard_error": 0.084, "cells": 128, "mean_from_the_stack_with_no_layer": 0.062}, "r2SCAN": {"vacuum_step_hafnia_less_silica_eV": -1.296, "slab_gap_eV": 2.667, "highest_filled_state_shares": {"O": 0.94, "Si": 0.04, "Hf": 0.0, "Mg": 0.01, "Ti": 0.01}, "lowest_empty_state_shares": {"O": 0.2, "Si": 0.02, "Hf": 0.01, "Mg": 0.01, "Ti": 0.76}, "threshold_shift_V": -0.381, "largest_force_left_eV_per_angstrom": 0.096, "dopants": {"Mg": {"effective_coordination_number": 4.16, "oxygen_bond_angstrom": 2.007, "share_of_its_oxygens_on_Si": 0.33, "share_of_its_oxygens_on_Hf": 0.53}, "Ti": {"effective_coordination_number": 4.45, "oxygen_bond_angstrom": 1.887, "share_of_its_oxygens_on_Si": 0.39, "share_of_its_oxygens_on_Hf": 0.56}}, "Si_O_Si_bridges": 43, "oxygens_on_one_Si": 10, "O_O_bonds": 0}, "structure_from_the_learned_potentials": {"cell_angstrom": [10.5, 10.5, 29.0], "elements": "O O O O Si O O Si Si Si O O Si O O O O Si Si O O O O O Si Si O Si O O O O O Si Si Si O Si Si Si Si O O O O O O Si O O O O O O O O O O Si Si Si O O Si O O Si O O O Si O O O Hf O O Hf O O O Hf O O Hf O Hf Hf O O O O Hf Hf Hf O O O Hf Hf O O O O O O O Hf Hf Hf Hf O O Hf Hf O O O O Hf O O Hf Hf O Hf O Hf O O O Hf O O O O O O Hf O O O O O O O Mg O Ti O Mg O Ti O Mg O O O Mg Ti Ti O O O", "tags": "01001011111001110110111010011010100000000111001001101010000100000110111021211212122221222112111221122222221111111222111112112112121212122222121111111111111111111111", "positions_angstrom": [[6.782, 2.084, 7.703], [8.825, 8.812, 10.977], [2.41, 1.189, 8.5], [6.141, 0.869, 5.463], [2.652, 6.213, 13.941], [6.708, 7.78, 6.731], [4.81, 6.237, 9.928], [0.795, 1.229, 12.388], [10.251, 4.997, 9.988], [5.68, 7.117, 10.979], [1.975, 1.175, 13.542], [4.824, 8.987, 5.584], [7.979, 6.825, 7.149], [3.573, 7.579, 14.26], [3.712, 4.036, 10.522], [5.546, 6.644, 12.545], [10.348, 5.186, 8.385], [2.407, 0.426, 9.934], [8.611, 7.448, 10.108], [9.706, 1.882, 8.105], [1.387, 1.243, 10.885], [7.11, 7.42, 14.685], [9.819, 6.469, 10.521], [5.014, 4.557, 7.9], [5.217, 10.33, 11.095], [10.426, 5.354, 6.769], [1.465, 5.712, 6.317], [8.986, 3.461, 12.07], [2.061, 9.381, 9.571], [2.702, 5.34, 8.595], [9.224, 3.832, 10.484], [10.083, 3.88, 6.213], [10.196, 2.414, 12.638], [9.359, 0.531, 8.94], [7.016, 2.098, 6.09], [4.957, 0.007, 6.191], [5.346, 5.989, 5.641], [6.513, 0.741, 8.56], [1.21, 9.049, 8.223], [5.143, 7.518, 6.251], [9.977, 2.309, 6.559], [7.213, 6.826, 10.592], [8.055, 0.137, 12.923], [8.977, 4.791, 12.91], [9.336, 6.486, 6.274], [7.905, 10.429, 8.578], [3.737, 0.352, 10.783], [2.366, 6.455, 7.468], [0.948, 1.643, 6.224], [5.376, 8.725, 10.841], [6.11, 0.797, 10.116], [7.331, 5.355, 7.339], [4.637, 2.382, 13.994], [8.602, 1.874, 5.75], [1.148, 4.543, 10.65], [1.222, 7.476, 8.013], [6.362, 3.542, 5.69], [3.753, 7.246, 7.114], [2.174, 0.802, 6.904], [2.481, 4.534, 11.522], [5.979, 4.816, 6.62], [10.334, 9.829, 8.498], [5.356, 10.391, 7.789], [4.13, 4.898, 9.216], [1.809, 9.721, 6.876], [2.51, 5.967, 12.324], [2.995, 2.424, 13.844], [3.577, 0.885, 6.083], [9.27, 0.796, 10.536], [2.5, 3.408, 12.664], [9.068, 10.21, 11.748], [8.545, 7.534, 8.469], [7.655, 5.589, 21.71], [6.684, 3.947, 14.818], [2.403, 6.708, 22.007], [3.959, 5.185, 14.255], [8.946, 9.672, 16.137], [9.405, 1.457, 22.008], [6.038, 9.44, 19.427], [7.653, 8.115, 21.518], [5.88, 4.262, 19.567], [4.153, 4.125, 23.107], [4.145, 2.868, 21.524], [5.904, 8.081, 23.47], [2.403, 1.46, 22.008], [9.426, 7.083, 19.907], [5.905, 6.707, 22.002], [4.153, 9.374, 23.105], [2.406, 5.274, 23.537], [0.781, 9.827, 17.843], [5.857, 1.692, 19.83], [0.65, 8.115, 21.521], [7.721, 8.125, 19.47], [4.144, 8.349, 19.425], [4.173, 3.081, 19.394], [5.907, 5.273, 23.531], [0.652, 2.866, 21.526], [4.127, 4.386, 17.588], [2.426, 0.392, 18.404], [5.904, 1.457, 22.007], [9.404, 2.83, 23.479], [2.401, 8.082, 23.476], [5.904, 0.021, 23.534], [2.405, 0.023, 23.535], [4.153, 0.342, 21.715], [7.653, 2.865, 21.523], [6.27, 9.663, 16.52], [4.744, 3.947, 15.586], [7.629, 3.005, 19.325], [9.605, 0.578, 17.787], [5.85, 5.724, 18.068], [2.349, 9.425, 19.778], [4.167, 1.729, 17.833], [0.653, 9.37, 23.106], [7.654, 9.37, 23.104], [9.404, 0.02, 23.535], [7.627, 1.45, 17.855], [0.881, 7.005, 17.762], [5.939, 6.916, 19.836], [5.762, 0.408, 18.085], [9.493, 1.648, 19.723], [7.654, 0.34, 21.717], [0.528, 3.233, 19.37], [2.426, 5.708, 18.253], [9.403, 8.078, 23.473], [0.575, 8.277, 19.283], [7.026, 3.933, 17.432], [7.655, 4.123, 23.103], [2.506, 1.703, 19.916], [9.403, 5.272, 23.533], [9.626, 1.935, 16.005], [0.654, 4.122, 23.11], [2.349, 6.947, 19.88], [5.903, 2.833, 23.475], [4.011, 9.736, 17.922], [0.654, 0.339, 21.716], [0.656, 5.587, 21.717], [2.402, 2.832, 23.48], [9.406, 6.706, 22.004], [4.145, 8.117, 21.521], [9.276, 4.135, 19.266], [4.153, 5.591, 21.716], [1.001, 4.396, 17.488], [1.419, 6.014, 14.895], [0.878, 1.817, 17.887], [5.508, 5.87, 15.994], [8.972, 0.518, 14.664], [5.513, 0.252, 12.611], [7.997, 3.224, 15.986], [7.537, 2.672, 12.243], [0.134, 5.787, 16.342], [7.39, 7.244, 17.613], [5.222, 6.828, 14.34], [2.415, 4.239, 19.636], [0.9, 2.9, 16.213], [2.682, 2.998, 15.344], [4.124, 6.9, 18.021], [9.095, 9.468, 18.982], [7.965, 5.513, 14.284], [6.553, 1.603, 13.32], [7.514, 8.51, 16.16], [10.489, 10.308, 12.62], [9.074, 4.685, 15.763], [7.278, 1.546, 14.97]]}, "structure_after_r2SCAN": {"cell_angstrom": [10.5, 10.5, 29.0], "elements": "O O O O Si O O Si Si Si O O Si O O O O Si Si O O O O O Si Si O Si O O O O O Si Si Si O Si Si Si Si O O O O O O Si O O O O O O O O O O Si Si Si O O Si O O Si O O O Si O O O Hf O O Hf O O O Hf O O Hf O Hf Hf O O O O Hf Hf Hf O O O Hf Hf O O O O O O O Hf Hf Hf Hf O O Hf Hf O O O O Hf O O Hf Hf O Hf O Hf O O O Hf O O O O O O Hf O O O O O O O Mg O Ti O Mg O Ti O Mg O O O Mg Ti Ti O O O", "tags": "01001011111001110110111010011010100000000111001001101010000100000110111021211212122221222112111221122222221111111222111112112112121212122222121111111111111111111111", "positions_angstrom": [[6.782, 2.084, 7.703], [8.966, 8.735, 10.889], [2.41, 1.189, 8.5], [6.141, 0.869, 5.463], [2.761, 6.012, 13.933], [6.708, 7.78, 6.731], [4.802, 6.246, 9.878], [0.8, 1.176, 12.354], [10.267, 4.919, 9.976], [5.688, 7.116, 10.904], [1.988, 1.047, 13.49], [4.824, 8.987, 5.584], [7.979, 6.825, 7.149], [3.647, 7.382, 14.307], [3.753, 3.987, 10.489], [5.508, 6.594, 12.442], [10.348, 5.186, 8.385], [2.427, 0.401, 9.92], [8.646, 7.371, 10.088], [9.706, 1.882, 8.105], [1.375, 1.187, 10.855], [7.225, 7.242, 14.462], [9.82, 6.37, 10.533], [5.014, 4.557, 7.9], [5.226, 10.305, 11.077], [10.426, 5.354, 6.769], [1.465, 5.712, 6.317], [8.987, 3.365, 12.027], [2.083, 9.36, 9.558], [2.702, 5.34, 8.595], [9.25, 3.741, 10.445], [10.083, 3.88, 6.213], [10.24, 2.378, 12.616], [9.359, 0.531, 8.94], [7.016, 2.098, 6.09], [4.957, 0.007, 6.191], [5.346, 5.989, 5.641], [6.513, 0.741, 8.56], [1.21, 9.049, 8.223], [5.143, 7.518, 6.251], [9.977, 2.309, 6.559], [7.224, 6.815, 10.568], [8.023, -0.093, 12.804], [8.879, 4.681, 12.875], [9.336, 6.486, 6.274], [7.905, 10.429, 8.578], [3.744, 0.348, 10.79], [2.366, 6.455, 7.468], [0.948, 1.643, 6.224], [5.376, 8.711, 10.759], [6.104, 0.796, 10.111], [7.331, 5.355, 7.339], [4.688, 2.189, 13.818], [8.602, 1.874, 5.75], [1.173, 4.468, 10.622], [1.222, 7.476, 8.013], [6.362, 3.542, 5.69], [3.753, 7.246, 7.114], [2.174, 0.802, 6.904], [2.509, 4.434, 11.484], [5.979, 4.816, 6.62], [10.334, 9.829, 8.498], [5.356, 10.391, 7.789], [4.13, 4.898, 9.216], [1.809, 9.721, 6.876], [2.581, 5.838, 12.313], [3.057, 2.263, 13.724], [3.577, 0.885, 6.083], [9.296, 0.766, 10.533], [2.526, 3.262, 12.578], [9.094, 10.118, 11.67], [8.545, 7.534, 8.469], [7.9, 5.304, 21.405], [6.794, 3.386, 14.58], [2.648, 6.423, 21.702], [4.096, 5.013, 14.2], [9.2, 9.356, 15.886], [9.65, 1.171, 21.703], [6.298, 9.171, 19.108], [7.898, 7.83, 21.213], [6.1, 4.015, 19.336], [4.398, 3.839, 22.802], [4.39, 2.582, 21.219], [6.149, 7.795, 23.165], [2.648, 1.174, 21.703], [9.662, 6.798, 19.612], [6.15, 6.421, 21.697], [4.398, 9.088, 22.8], [2.651, 4.989, 23.232], [1.022, 9.55, 17.554], [6.089, 1.412, 19.528], [0.896, 7.829, 21.216], [7.965, 7.847, 19.181], [4.394, 8.075, 19.11], [4.4, 2.823, 19.103], [6.152, 4.987, 23.225], [0.897, 2.58, 21.22], [4.339, 4.167, 17.351], [2.662, 0.119, 18.089], [6.15, 1.172, 21.702], [9.65, 2.544, 23.173], [2.646, 7.796, 23.171], [6.149, -0.264, 23.228], [2.65, -0.262, 23.229], [4.398, 0.057, 21.409], [7.898, 2.58, 21.217], [6.486, 9.386, 16.258], [4.914, 3.634, 15.412], [7.833, 2.744, 19.067], [9.867, 0.289, 17.514], [6.09, 5.446, 17.796], [2.599, 9.155, 19.462], [4.441, 1.508, 17.487], [0.899, 9.085, 22.8], [7.9, 9.084, 22.798], [9.65, -0.266, 23.23], [7.888, 1.228, 17.546], [1.071, 6.735, 17.519], [6.172, 6.652, 19.532], [5.998, 0.151, 17.783], [9.737, 1.358, 19.439], [7.9, 0.055, 21.411], [0.755, 2.955, 19.081], [2.634, 5.446, 17.956], [9.648, 7.793, 23.168], [0.801, 8.018, 19.001], [7.097, 3.579, 17.188], [7.901, 3.838, 22.798], [2.766, 1.422, 19.6], [9.648, 4.987, 23.227], [9.83, 1.573, 15.745], [0.9, 3.836, 22.804], [2.623, 6.676, 19.569], [6.148, 2.547, 23.17], [4.267, 9.491, 17.639], [0.9, 0.053, 21.41], [0.901, 5.302, 21.411], [2.648, 2.546, 23.175], [9.651, 6.421, 21.698], [4.39, 7.832, 21.215], [9.474, 3.843, 18.976], [4.398, 5.306, 21.41], [1.146, 4.125, 17.298], [1.546, 5.706, 14.876], [1.103, 1.548, 17.596], [5.954, 5.482, 15.671], [9.152, 0.185, 14.421], [5.539, 0.142, 12.6], [8.131, 2.724, 15.849], [7.607, 2.468, 12.148], [0.168, 5.481, 16.233], [7.653, 6.941, 17.329], [5.325, 6.677, 14.225], [2.646, 3.974, 19.35], [0.989, 2.691, 15.95], [2.817, 2.832, 15.227], [4.376, 6.647, 17.674], [9.339, 9.186, 18.707], [7.879, 5.161, 14.376], [6.632, 1.474, 13.302], [7.743, 8.248, 15.909], [10.472, 10.269, 12.621], [9.18, 4.249, 15.651], [7.434, 1.118, 14.9]]}, "run_times": ["melt and quench of 2 cells with the learned potential PET-MAD, 64 runs (164 atoms): 3,174 to 5,339 s each on 4 vCPUs (AMD EPYC, Intel Xeon).", "r²SCAN relaxation, 128 runs (164 atoms): 105 to 850 s each on 16 vCPUs (AMD EPYC, Intel Xeon).", "HSE06 single point, 4 runs (164 atoms): 424 to 1,184 s each on 16 vCPUs (AMD EPYC, Intel Xeon)."]}